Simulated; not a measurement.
{"formula": "CrZrNbO6", "space_group": "P4_2nm", "property": "orbital make-up of the electronic states", "method": {"name": "r²SCAN+U (U = 1 eV on Cr), with Löwdin's projections of the states", "program": "our DFT code", "known_error": "In our tests on eleven compounds of Cr to Ni, VASP's U, which acts on other orbitals than our DFT code's, gave the d states 1 to 9 points more of the valence edge, in one made the lowest empty state another band's, and moved the d states' centre up by up to 0.4 eV and the anion's p down by up to 0.6 in the five where those were compared, while another choice of orbitals often changes a share by 10 to 60% of itself."}, "notes": ["Our DFT code projects the states on free atoms' orbitals, made orthogonal by Löwdin's method, and our own script averages over energy, so counts and shares are approximate.", "A shell's centre is the mean energy of the middle 80% of its filled states, over all its element's atoms, and its marks are the means around their 10% and 90% points. Its count includes its share of the bonds, so a formally empty shell has one too.", "What a shell has below the lowest energy that is counted, as in the 2s bands of N, O and F, is left out, so its count can be short.", "Energies are from the valence-band top, and states are counted down to −12 eV. A shell may have gaps between its marks, so its centre is a mean and needn't be a level. Weight in a distant band can pull a mark far out, and the centre too.", "The U lowers the filled states of the shell that it acts on and raises the empty ones, so these figures depend on its size.", "The shares of the highest filled and the lowest empty state are means over any states that are degenerate with them. Those within 0.3 eV can differ, since a flatter band nearby can outweigh that state.", "The rest of the states lies in shells that aren't named, such as most elements' outer s, or in no orbital, as between the atoms. Most metals' empty p shells aren't projected on, so their neighbours' counts and shares take in part of that weight.", "The remaining notes are on the crystal's structure and ground state.", "In our tests on oxides, the gap in r²SCAN with a U missed measured ones by 0.5 eV on average, and was about as often too wide as too narrow.", "r²SCAN+U can choose the wrong magnetic order, or give one to a crystal that really has none."], "values": {"filled_shells": {"Cr 3d": {"electrons_per_atom": 4.0, "centre_eV": -2.06, "lower_mark_eV": -4.9, "upper_mark_eV": -0.2}, "Zr 4d": {"electrons_per_atom": 1.7, "centre_eV": -3.96, "lower_mark_eV": -5.5, "upper_mark_eV": -1.8}, "Nb 4d": {"electrons_per_atom": 2.5, "centre_eV": -4.45, "lower_mark_eV": -5.6, "upper_mark_eV": -2.2}, "O 2p": {"electrons_per_atom": 4.9, "centre_eV": -3.07, "lower_mark_eV": -5.2, "upper_mark_eV": -1.2}}, "shares_within_0.3_eV_of_the_valence_band_top_percent": {"Cr 3d": 53, "O 2p": 41, "Nb 4d": 2, "Zr 4d": 2, "the rest": 2}, "shares_within_0.3_eV_of_the_conduction_band_bottom_percent": {"Nb 4d": 45, "Cr 3d": 28, "O 2p": 11, "Zr 4d": 10, "the rest": 6}, "shares_of_the_highest_filled_state_percent": {"Cr 3d": 50, "O 2p": 45, "Zr 4d": 1, "Nb 4d": 1, "the rest": 2}, "shares_of_the_lowest_empty_state_percent": {"Nb 4d": 46, "Cr 3d": 32, "Zr 4d": 11, "O 2p": 6, "the rest": 5}}, "structure": {"cell": {"a": 4.724, "c": 9.301}, "sites": [["Cr", "2a", 0, 0, 0], ["Zr", "2a", 0, 0, 0.3303], ["Nb", "2a", 0, 0, 0.6655], ["O", "4c", 0.1875, 0.1875, 0.8337], ["O", "4c", 0.1989, 0.1989, 0.5098], ["O", "4c", 0.2002, 0.2002, 0.1609]], "relaxed_in": "r²SCAN+U (U = 1 eV on Cr)", "starting_structure": "a calculated one from the Alexandria database"}, "ground_state": {"method": "r²SCAN+U", "program": "our DFT code", "energy_above_hull_meV_per_atom": 40, "magnetic_order": "antiferromagnetic"}, "run_times": {"this_property": ["Our DFT code, r²SCAN+U single point with density of states (36 atoms, 54 k-points, 432-point k-mesh for the density of states, spin-polarised): 6.1 min on 16 vCPUs (AMD EPYC)."]}}